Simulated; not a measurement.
{"series": "PtF* → Pt* + F*, on the clean faces of conductors", "what_changes": "the face", "about": "These values are gathered from the members' own records, and the series may have further members that aren't given here. A pair of members is compared in the methods that have both. The methods disagree on it if two put it in opposite orders, each by more than any stated margin, and it's otherwise too close to tell if one is within that margin. Signs are counted likewise. A percentage is null where the mean size is within the margin. Agreement between methods doesn't show that they're right.", "quantities": [{"quantity": "the reaction's energy, in eV", "methods_and_checks": ["Plane-wave PAW DFT. rev-vdW-DF2 made the structures and vibrations, from starts that learned potentials proposed, and r²SCAN+rVV10, optB88-vdW and RPBE are single points on those structures. optB88-vdW is close kin to rev-vdW-DF2, so their agreement shows little, and RPBE has no dispersion, so it binds large fragments too weakly. A star marks what is adsorbed. Each fragment is alone in its cell on a clean face, where a film that grows is crowded and rough. Energies are electronic, with no zero-point energy unless they say so. Against 9 binding energies of H, O and small molecules on Ru, Rh and Ir, derived from measurements, the mean absolute error was 0.33 eV (29% of the mean size) in rev-vdW-DF2, 0.49 (43%) in r²SCAN+rVV10, 0.33 (29%) in optB88-vdW and 0.29 (25%) in RPBE. In rev-vdW-DF2, all of them were too strong. RPBE's error is mostly that of NH₃ and two alkanes, which it binds too weakly or not at all. In rev-vdW-DF2, 7 differences between them of over 0.2 eV (0.61 on average) were 25% off, and 100% had the right sign. So rev-vdW-DF2 missed our pass mark (0.2 eV and 25%, with differences under 50% off and 85% right in sign). Trends between faces are barely tested. No measured case had a halogen, a precursor or a large ligand, or was on Mo or a compound. In all 26 whole reactions that were checked against tabulated enthalpies (of metal halides, carbonyls and RuO₄), all four methods put the way from the gaseous precursor to the film too far uphill, by a mean 1.6 to 1.9 eV a molecule (47% to 57% of the mean size). Their spread doesn't show this error, and how it's shared among the steps is unknown."], "members": [{"member": "Pt(111)", "rev-vdW-DF2": 0.92, "r²SCAN+rVV10": 0.82, "optB88-vdW": 0.91, "RPBE": 1.07}, {"member": "PtSi(011)", "rev-vdW-DF2": -1.6, "r²SCAN+rVV10": -1.74, "optB88-vdW": -1.61, "RPBE": -1.28}], "agreement": {"margin": 0.05, "all methods but RPBE": {"on_each_member's_sign": {"agree": 2, "disagree": 0}, "on_each_pair's_order": {"agree": 1, "disagree": 0}}, "all methods": {"on_each_member's_sign": {"agree": 2, "disagree": 0}, "on_each_pair's_order": {"agree": 1, "disagree": 0}}, "r²SCAN+rVV10 against rev-vdW-DF2": {"on_each_member's_sign": {"agree": 2, "disagree": 0}, "on_each_pair's_order": {"agree": 1, "disagree": 0}, "mean_difference": -0.12, "mean_absolute_difference_as_percent_of_the_mean_size": 9.5, "mean_absolute_difference_in_changes_between_members_as_percent_of_their_mean_size": 1.6}, "optB88-vdW against rev-vdW-DF2": {"on_each_member's_sign": {"agree": 2, "disagree": 0}, "on_each_pair's_order": {"agree": 1, "disagree": 0}, "mean_difference": -0.01, "mean_absolute_difference_as_percent_of_the_mean_size": 0.8, "mean_absolute_difference_in_changes_between_members_as_percent_of_their_mean_size": 0.0}, "RPBE against rev-vdW-DF2": {"on_each_member's_sign": {"agree": 2, "disagree": 0}, "on_each_pair's_order": {"agree": 1, "disagree": 0}, "mean_difference": 0.235, "mean_absolute_difference_as_percent_of_the_mean_size": 18.7, "mean_absolute_difference_in_changes_between_members_as_percent_of_their_mean_size": 6.7}}}, {"quantity": "the barrier, as the rise from the reactants to the highest of them, the top and the products, in eV", "methods_and_checks": ["Plane-wave PAW DFT. rev-vdW-DF2 made the structures and vibrations, from starts that learned potentials proposed, and r²SCAN+rVV10, optB88-vdW and RPBE are single points on those structures. optB88-vdW is close kin to rev-vdW-DF2, so their agreement shows little, and RPBE has no dispersion, so it binds large fragments too weakly. A star marks what is adsorbed. Each fragment is alone in its cell on a clean face, where a film that grows is crowded and rough. Energies are electronic, with no zero-point energy unless they say so. Against 15 barriers of small molecules on Ru, Rh, Ir and NiAl, derived from measurements (three are those of functionals that match molecular beams, one of them RPBE), the mean absolute error was 0.41 eV (46% of the mean size) in rev-vdW-DF2, 0.50 (55%) in r²SCAN+rVV10, 0.35 (39%) in optB88-vdW and 0.16 (18%) in RPBE. On average rev-vdW-DF2 put the 7 from the gas 0.56 eV (77%) too low, the 5 splittings on the surface 0.29 eV (31%) too low and the 3 recombinations 0.28 eV (22%) too high. In rev-vdW-DF2, 29 differences between them of over 0.2 eV (0.87 on average) were 58% off, and 86% had the right sign. So rev-vdW-DF2 missed our pass mark (0.2 eV and 25%, with differences under 50% off and 85% right in sign). RPBE met it. Trends between faces are barely tested. No measured case had a halogen, a precursor or a large ligand, or was on Mo or a silicide. In all 26 whole reactions that were checked against tabulated enthalpies (of metal halides, carbonyls and RuO₄), all four methods put the way from the gaseous precursor to the film too far uphill, by a mean 1.6 to 1.9 eV a molecule (47% to 57% of the mean size). Their spread doesn't show this error, and how it's shared among the steps is unknown."]}]}